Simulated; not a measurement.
{"formula": "AuCdSb", "space_group": "F-43m", "property": "band gap", "method": {"name": "HSE06, without phonons or spin–orbit coupling, but for the values that name the coupling", "program": "dft", "known_error": "In our tests HSE06 closed several narrow gaps, of up to 0.3 eV, and an optical one of 0.75 eV. A zero can also be false where the real crystal has a lower symmetry."}, "structure": {"cell": {"a": 6.605}, "sites": [["Au", "4a", 0, 0, 0], ["Cd", "4c", 0.25, 0.25, 0.25], ["Sb", "4d", 0.75, 0.75, 0.75]], "relaxed_in": "r²SCAN", "starting_structure": "a calculated one from the Materials Project"}, "values": {"band_gap_eV": 0.0, "band_gap_with_spin_orbit_eV": 0.0}, "ground_state": {"method": "r²SCAN", "program": "dft", "energy_above_hull_meV_per_atom": 8, "band_gap_eV": 0.0, "band_gap_with_spin_orbit_eV": 0.0, "magnetic_order": "none"}, "notes_on_the_results": {"notes": ["When HSE06 is made self-consistent with spin–orbit coupling, there is still no gap."]}, "run_times": {"this_property": ["HSE06 single point with band energies (3 atoms, 6×6×6 k-mesh, bands at 2 k-points): 19 s on 16 vCPUs (AMD EPYC).", "r²SCAN+SOC single point with band energies (3 atoms, 7×7×7 k-mesh, with a search for the band edges over many further k-points): 10 s on 4 vCPUs (AMD EPYC).", "HSE06+SOC single point with band energies (3 atoms, 6×6×6 k-mesh, bands at 1 k-point): 58 s on 16 vCPUs (AMD EPYC).", "Together these used 21 vCPU-minutes."]}}